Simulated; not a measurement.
{"formula": "Ba2Au2Sn", "space_group": "C2/c", "property": "electric field gradients and quadrupole couplings", "method": {"name": "r²SCAN", "program": "dft", "known_error": "These runs use's own PAW data, which differ from the ground state's."}, "notes": ["The gradients are for atoms at rest. Vzz is the tensor's principal value of largest size. A coupling is the size of eQVzz/h, for the isotope's tabulated quadrupole moment Q (Stone, IAEA, INDC(NDS)-0833, 2021).", "Spin–orbit coupling is left out, which can move the gradients at and beside Au and Sn. In our tests it moved some heavy elements' by next to nothing, and Bi's in Bi₂Se₃ by over half."], "caution": "Some of these results are doubtful; see the notes after them.", "structure": {"cell": {"a": 11.145, "b": 6.258, "c": 9.025, "beta": 105.9}, "sites": [["Ba", "8f", 0.1493, 0.1469, 0.1489], ["Au", "8f", 0.1387, 0.3693, 0.4876], ["Sn", "4e", 0, 0.6572, 0.25]], "relaxed_in": "r²SCAN", "starting_structure": "a calculated one from the Alexandria database"}, "values": {"sites": {"Ba": {"Vzz_1e21_V_per_m2": 7.17, "asymmetry": 0.51, "isotope": "137Ba", "quadrupole_coupling_size_MHz": 40.9, "highest_NQR_line_MHz": 21.3}, "Au": {"Vzz_1e21_V_per_m2": 43.6, "asymmetry": 0.46, "Vzz_axis": "at 90° to its shortest bond (to Au)", "isotope": "197Au", "quadrupole_coupling_size_MHz": 576, "highest_NQR_line_MHz": 298}, "Sn": {"Vzz_1e21_V_per_m2": 11.9, "asymmetry": 0.29}}}, "ground_state": {"method": "r²SCAN", "program": "dft", "energy_above_hull_meV_per_atom": 38, "magnetic_order": "none"}, "notes_on_the_results": {"notes": ["By Löwdin's projections in the DFT code, Au's d orbitals hold 9.70 electrons, and dxy + dx²−y² − (dxz + dyz)/2 − dz² is +0.01, with z along the axis of Vzz. These counts move charge from anions to cations, so they compare only between sites with like neighbours, and to about 0.03 electron. A positive imbalance makes Vzz more positive, but uneven p orbitals, which aren't counted, often outweigh it.", "The gradient at Au is less sure than the known error says. Those of linear gold(I) were 11 to 38% too small, and those of square-planar gold(III) up to 1.9 mm/s off, most of all where the measured one is near zero.", "At Ba and Sn, a coarser mesh of k-points may change the gradient by up to a quarter, or by 0.04 × 10²¹ V/m² where it is small.", "The remaining notes are on the crystal's structure and ground state.", "Another structure of this formula, one from Alexandria in space group Immm, lies 9 meV per atom below the crystal."]}, "run_times": {"this_property": ["r²SCAN single point with electric field gradients (10 atoms, 1,352 k-points): 94 s on 16 vCPUs (Intel Xeon).", "r²SCAN single point with electric field gradients on a coarser k-mesh as a check (10 atoms, 600 k-points): 2.6 min on 4 vCPUs (Intel Xeon).", "r²SCAN single point (10 atoms, 300 k-points): 19 s on 16 vCPUs (AMD EPYC).", "Together these used 41 vCPU-minutes."]}}